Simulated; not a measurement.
{"formula": "Ag4SeS", "space_group": "Imma", "property": "relaxed structure and formation energy", "method": {"name": "r²SCAN", "program": "dft", "known_error": "On compounds other than oxides and halides in our tests, it missed measured formation enthalpies by 0.06 eV per atom and volumes by 1.6% on average. Its competing phases and elements may have used any of our builds. Put on one zero, their energies agreed within 0.13 meV per atom in nine of ten, but about one magnetic run in fifty ended in another state."}, "notes": ["DFT took every step of the relaxation. No distortion of lower symmetry was looked for, except any that an order of spins or orbitals brings, so the crystal may be unstable against one.", "The hull is built from a list of measured and predicted phases of these elements, in the same method. Most of those were relaxed by a learned potential and then loosely by DFT, which in a few left the potential's cell as it was.", "In our tests the cohesive energies of 22 transition metals missed by 0.4 eV per atom on average, and a compound carries its elements' errors in proportion.", "A label such as Ag1 counts that element's sites, in the structure's order.", "The formation energy is relative to fcc Ag, trigonal Se and orthorhombic S₈.", "r²SCAN puts Cu's and Ag's filled d levels too high, so such a compound's gap is typically 0.6 to 1.1 eV too narrow, and can close."], "caution": "Some of these results are doubtful; see the notes after them.", "values": {"formation_energy_eV_per_atom": -0.081, "energy_above_hull_meV_per_atom": 48, "cohesive_energy_eV_per_atom": 2.91, "band_gap_eV": 0.0, "states_at_fermi_level_per_eV_per_atom": 0.02, "unenhanced_sommerfeld_coefficient_mJ_per_K2_per_mol_of_atoms": 0.05, "density_g_per_cm3": 7.24, "volume_Å3_per_atom": 20.73, "magnetic_order": "none", "dimensions_of_bonding": 3, "is_polar": false, "nearest_neighbours_Å": {"Ag–S": 2.67, "Ag–Se": 2.77}, "neighbours": {"Ag1": "2 S at 2.69 Å, 2 Se at 2.77 Å and 6 Ag (1 at 3.08, 3 at 3.09 and 2 at 3.27 Å) [AgS₂Se₂ tetrahedron, angles 106 to 112°]", "Ag2": "2 S at 2.67 Å, 2 Se at 2.78 Å and 5 Ag (1 at 2.95, 2 at 3.08 and 2 at 3.09 Å) [AgS₂Se₂ tetrahedron, angles 100 to 113°]", "Se": "8 Ag (4 at 2.77 and 4 at 2.78 Å) [SeAg₈ cube]", "S": "8 Ag (4 at 2.67 and 4 at 2.69 Å) [SAg₈ cube]"}, "lowest_mixture_of_other_formulas": [{"formula": "Ag2S", "space_group": "Cmcm", "share_of_atoms": 0.5, "formation_energy_eV_per_atom": -0.125, "structure_is_from": "the Materials Project"}, {"formula": "Ag2Se", "space_group": "P2_12_12_1", "share_of_atoms": 0.5, "formation_energy_eV_per_atom": -0.132, "structure_is_from": "the Materials Project"}], "energy_above_that_mixture_meV_per_atom": 48}, "measured": ["Measured on Ag4SeS (aguilarite, P21/c): density 7.59 g/cm³.", "Measured on Ag4SeS (aguilarite, P21/c): density 7.586 g/cm³ (298 K)."], "structure": {"cell": {"a": 6.169, "b": 6.542, "c": 12.328}, "sites": [["Ag", "8f", 0.2501, 0, 0], ["Ag", "8g", 0.25, 0.0242, 0.25], ["Se", "4e", 0, 0.25, 0.631], ["S", "4e", 0, 0.25, 0.1195]], "relaxed_in": "r²SCAN", "before_relaxation": {"source": "a calculated one from the Alexandria database", "space_group": "C2/c", "cell": {"a": 8.716, "b": 13.538, "c": 6.259, "beta": 133.96}, "sites": [["Ag", "8f", 0.2028, 0.0269, 0.093], ["Ag", "8f", 0.2253, 0.2635, 0.218], ["Se", "4e", 0, 0.1317, 0.25], ["S", "4e", 0, 0.6323, 0.25]]}}, "notes_on_the_results": {"notes": ["The states at the Fermi level are averaged over about 0.1 eV. Its bands overlap so little that this average may be what gives it most of them, so they and the Sommerfeld coefficient are only rough.", "The crystal's relaxation began in space group C2/c with 12 atoms in the primitive cell, and ended within 0.03 Å of the higher symmetry of space group Imma.", "Through its 2 Se and 2 S, each Ag shares edges with 6 Ag, and corners with 16 Ag (Ag–Se/S–Ag 104 to 176°).", "Another structure of this formula, one from OQMD in space group P4mm, lies 31 meV per atom below the crystal. That structure has a formation energy of −0.112 eV per atom and 23.6 Å³ per atom, and is listed with 6 atoms in its primitive cell. On its own mesh of k-points, that structure's gap is 0.9 eV in r²SCAN (a full calculation, which looks between those k-points, may find it up to 1 eV narrower, or closed).", "No lower state came from starting with parallel spins.", "It has no gap, as the valence and conduction bands overlap, by at least 0.05 eV."]}, "run_times": {"relaxation_and_ground_state": ["The learned potential PET-MAD, first guess at the structure, which DFT may not use (12 atoms): 12 s on 4 vCPUs (AMD EPYC).", "r²SCAN single point, 8 runs (12 atoms): from 15 s (128 k-points, light settings) to 26 s (128 k-points, spin-polarised, light settings) on 4 vCPUs (Intel Xeon), summing to 2.8 min.", "r²SCAN single point, 3 runs (12 atoms): from 13 s to 19 s (both of those: 360 k-points) on 16 vCPUs (Intel Xeon), summing to 47 s.", "r²SCAN relaxation, 4 runs (12 atoms): from 7 s (147 k-points, 4 steps) to 33 s (75 k-points, 10 steps) on 16 vCPUs, summing to 79 s.", "r²SCAN relaxation (12 atoms, 32 k-points, 4 steps): 22 s on 4 vCPUs (Intel Xeon).", "r²SCAN single point with band energies, 2 runs (12 atoms, 200 k-points): 10 s (bands at 169 k-points) and 18 s (bands at 520 k-points) on 16 vCPUs (AMD EPYC).", "r²SCAN single point with band energies, 2 runs (12 atoms, 200 k-points): 28 s (bands at 10 k-points) and 44 s (bands at 11 k-points) on 4 vCPUs (Intel Xeon).", "Together these used 59 vCPU-minutes."]}}